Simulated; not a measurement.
{"formula": "Nd3GaO6", "space_group": "Cmc2_1", "property": "lattice thermal conductivity", "of": {"temperature_K": 600}, "method": {"name": "the phonons' Boltzmann equation with three-phonon, four-phonon and isotope scattering, and wave-like tunnelling between branches, on forces from r²SCAN", "program": "Our DFT code, phono3py 4.13 and FourPhonon 1.3, with our own scripts for the force constants", "known_error": "In our test of r²SCAN near 300 K on 7 crystals with such strongly damped phonons, it was typically a factor of 1.4 from the measured value, and mostly too low."}, "notes": ["The conductivity is a mean over directions, for the perfect lattice as it is at 0 K, whether or not that survives to this temperature.", "The force constants were fitted to the forces in 70 randomly displaced supercells, with Born charges found by perturbation theory in our DFT code with r²SCAN.", "The strongest bonds set the cubic forces' share, which says little of a loosely held atom.", "The carriers' medians are weighted by the heat that each mode carries, and that of the free path needn't be the product of the other two. These medians follow whichever modes still carry the heat, so more scattering can raise them.", "Branches are counted from the lowest at each wavevector.", "The phonons' mesh has 270 wavevectors, and a listed mode's share of the heat is that of all its equivalent wavevectors together. The modes nearest Γ also stand for the longer waves that the mesh misses, so their shares, and those of the lowest frequencies, depend on the mesh.", "Tunnelling between branches is in the conductivity, and is left out of the shares of the heat and of the medians.", "The 4f levels of Nd, which scatter phonons and hold heat in a real crystal, are left out.", "An element's sites are numbered in the order in which the structure lists them.", "Wavevectors q are in the reciprocal axes of the conventional cell.", "Our tests of these vibrations against measurement had no crystal with a partly filled 4f shell in the core.", "The remaining notes are on the crystal's structure and ground state.", "Nd is calculated as trivalent, with its 4f electrons held in the core, so their moment and levels are left out. Its PAW file is pslibrary's, regenerated with an added f projector that was set by agreement with VASP.", "The gap in r²SCAN is usually too narrow, but the 4f levels that are left out, above all Pr's and Tb's, can really lie inside a wide gap, and make the real one narrower still."], "caution": "Some of these results are doubtful; see the notes after them.", "values": {"conductivity_W_per_m_K": 2.5, "conductivity_by_axis_W_per_m_K": {"a": 2.4, "b": 2.1, "c": 3.0}, "isotopically_pure_conductivity_W_per_m_K": 2.5, "conductivity_in_100_nm_grains_W_per_m_K": 1.9, "conductivity_by_axis_within_one_100_nm_grain_W_per_m_K": {"a": 1.9, "b": 1.7, "c": 2.3}, "frequency_below_which_heat_is_carried_in_100_nm_grains_cm-1": {"50%": 56, "90%": 181}, "percent_of_heat_by_the_lowest_three_branches_in_100_nm_grains": 69, "lattice_thermal_diffusivity_mm2_per_s": 0.95, "isochoric_heat_capacity_MJ_per_m3_K": 2.62, "heat_carriers": {"median_free_path_nm": 29, "median_speed_km_per_s": 2.7, "median_lifetime_ps": 7.6, "percent_of_heat_capacity_that_carries_half_the_heat": 0.43}, "frequency_below_which_heat_is_carried_cm-1": {"50%": 50, "90%": 144}, "percent_of_heat_by_frequency_cm-1": {"0 to 50": 51, "50 to 100": 33, "100 to 150": 7, "150 to 200": 3, "200 to 250": 1, "250 to 300": 1, "over 300": 4}, "percent_of_heat_by_branch": {"1": 19, "2": 32, "3": 25, "4": 5, "5": 1, "6": 1, "7 to 60": 16}, "modes_that_carry_the_most_heat": [{"branch": 3, "at": "q = (0, 0, 1/9)", "equivalent_wavevectors": 2, "frequency_cm-1": 41, "speed_km_per_s": 6.1, "lifetime_ps": 24, "percent_of_heat": 6.7}, {"branch": 3, "at": "q = (1/5, 0, 0)", "equivalent_wavevectors": 2, "frequency_cm-1": 41, "speed_km_per_s": 5.6, "lifetime_ps": 18, "percent_of_heat": 4.7}, {"branch": 2, "at": "q = (1/5, 0, 1/9)", "equivalent_wavevectors": 4, "frequency_cm-1": 32, "speed_km_per_s": 3.2, "lifetime_ps": 31, "percent_of_heat": 4.5}, {"branch": 2, "at": "q = (1/5, 1/3, 0)", "equivalent_wavevectors": 4, "frequency_cm-1": 37, "speed_km_per_s": 3.0, "lifetime_ps": 22, "percent_of_heat": 3.6}, {"branch": 3, "at": "q = (1/5, 0, 1/9)", "equivalent_wavevectors": 4, "frequency_cm-1": 54, "speed_km_per_s": 5.2, "lifetime_ps": 7.7, "percent_of_heat": 3.0}, {"branch": 3, "at": "q = (0, 1/3, 1/9)", "equivalent_wavevectors": 4, "frequency_cm-1": 65, "speed_km_per_s": 5.2, "lifetime_ps": 5.7, "percent_of_heat": 2.9}, {"branch": 1, "at": "q = (1/5, 1/3, 1/9)", "equivalent_wavevectors": 8, "frequency_cm-1": 40, "speed_km_per_s": 2.8, "lifetime_ps": 12, "percent_of_heat": 2.8}, {"branch": 3, "at": "q = (0, 1/3, 0)", "equivalent_wavevectors": 2, "frequency_cm-1": 54, "speed_km_per_s": 5.4, "lifetime_ps": 7.6, "percent_of_heat": 2.7}], "heat_capacity_weighted_anharmonic_linewidth_percent_of_frequency": 4.6, "cubic_forces_at_classical_thermal_displacements_percent_of_harmonic": 24, "four_phonon_percent_of_heat_carrying_phonons_scattering": 9, "tunnelling_percent_of_conductivity": 21}, "structure": {"cell": {"a": 9.224, "b": 11.56, "c": 5.605}, "sites": [["Nd", "4a", 0, 0.1041, 0], ["Nd", "8b", 0.1927, 0.3938, 0.0438], ["Ga", "4a", 0, 0.3081, 0.5778], ["O", "4a", 0, 0.285, 0.2524], ["O", "4a", 0, 0.4577, 0.7074], ["O", "8b", 0.1537, 0.2398, 0.7441], ["O", "8b", 0.1594, 0.0131, 0.2738]], "relaxed_in": "r²SCAN", "starting_structure": "a measured one from the Crystallography Open Database"}, "ground_state": {"method": "r²SCAN", "program": "our DFT code", "energy_above_hull_meV_per_atom": 0, "magnetic_order_without_4f_moments": "none"}, "notes_on_the_results": {"notes": ["The conductivity would be 8% higher without four-phonon scattering, and unchanged in the relaxation-time approximation.", "Our own correction for the longest sound waves, which phono3py's mesh samples poorly, gives 15% of the conductivity.", "The grains' walls are taken to scatter every phonon. The conductivity in grains includes 0.52 W/(m K) of tunnelling, which was calculated again with the walls' scattering added to the modes' widths. The values by axis within one grain include tunnelling.", "Tunnelling isn't calculated again for the mean values without four-phonon scattering and with one isotope of each element, but is held at 0.51 W/(m K).", "By the fitted force constants, the lowest optical mode at Γ is 70 cm⁻¹, with 80% of its kinetic energy on Nd (61% on Nd2 and 19% on Nd1) and 13% on Ga; and the lowest mode of the waves that double the cell, at q = (1/2, 1/2, 0), is 58 cm⁻¹, with 81% of its kinetic energy on Nd (47% on Nd2 and 35% on Nd1) and 11% on O. A mode can be low because its atoms are heavy, so these shares needn't show which atom is held most loosely.", "At 600 K its phonons are strongly damped. Heat then also shifts their frequencies, which is left out, and can change the value by a third or more.", "A separate calculation of its harmonic spectrum, by frozen waves, found no imaginary mode at its own wavevectors."]}, "run_times": {"this_property": ["Drawing of randomly displaced supercells: 3 s on 4 vCPUs (AMD EPYC).", "Our DFT code, r²SCAN single point, 57 runs: from 14 s (60 atoms, 4 k-points) to 3.5 min (100 atoms, 4 k-points) on 4 vCPUs, summing to 49 min.", "Our DFT code, r²SCAN single point, 3 runs (100 atoms, 6 k-points): 3 to 4 s each on one H100 GPU, summing to 10 s.", "Our DFT code, r²SCAN single point, 14 runs: from 9 s (60 atoms, 2×2×2 k-mesh) to 27 s (100 atoms, 4 k-points) on 16 vCPUs, summing to 3.6 min.", "Our DFT code, r²SCAN DFPT permittivity and Born charges with their ground state (20 atoms, 36 k-points, 96-point k-mesh for the field's response in a reduced basis): 4.3 min on 4 vCPUs (AMD EPYC 9R45).", "phono3py and FourPhonon, phonon Boltzmann transport with three-phonon scattering and randomly sampled four-phonon processes, after a fit of force constants to given forces (20 atoms, 270 three-phonon q-points): 4.6 min on 16 vCPUs (AMD EPYC).", "Together these used 5.7 vCPU-hours and 10 s of an H100."]}}